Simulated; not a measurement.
{"what": "The passage of one H₂O molecule from the gas through monolayer h-BN with a ten-atom hole (two fused rings) whose 8 rim atoms each carry one H.", "series": ["Gases through monolayer h-BN with a ten-atom hole (two fused rings) whose 8 rim atoms each carry one H (the gas changes)", "H₂O through openings in monolayer h-BN (the opening changes)", "H₂O through sheets with a ten-atom hole (two fused rings) whose 8 rim atoms each carry one H (the sheet changes)"], "method": "Plane-wave PAW DFT in VASP 6.6.1, with Gaussian smearing of 0.01 eV, and a correction of the energy for the cell's dipole. Structures, and every value that names no other method, are from r²SCAN+rVV10 on Γ alone, at its own lattice constant. Structures, paths and vibrations are on quicker settings (450 eV, coarser grids and softer datasets), and the values under energies are single points at 500 eV. At each minimum and top the next lower total moment was tried too. So was the next higher, if the free guest and the empty sheet have that much, if moments were opposed, or if the gap for turning a spin was under 1.2 eV. Where a low-lying state had two or more unpaired electrons on separate atoms, one start with those opposed was tried as well. The values of HSE06+D3(BJ), rev-vdW-DF2, RPBE+D3(0) are single points at those structures, from r²SCAN+rVV10's lowest spin state and any of another total within 0.4 eV, and not their own minima or saddles. D3 is added by the library dftd3, with no three-body term. The periodic cell is neutral, with one guest, and the sheet free-standing, with no substrate or field. Spin is collinear, with no spin–orbit coupling. Energies are static, with no zero-point or thermal terms, except where they say so.", "search": "The learned potential PET-MAD-S 1.6 proposed the structures. It relaxed the gas from 36 random places and turns within the sheet, each at a fixed height and within 3.3 Å of the defect's middle, and from ten above it. From 1 of the lowest of those in which the gas and the sheet stayed whole, it pulled the gas out to both sides, which gave 1 whole way through. r²SCAN+rVV10 followed the lowest from end to end, by our own optimiser: each image was relaxed across the path, with a spring to its proposed place, and the saddles of any highest humps were then converged with no spring. A saddle's order was tested only in the gas's own vibrations. Minima were relaxed in r²SCAN+rVV10 with every atom free and the cell fixed. No way was tried on which the gas comes out in pieces or changes atoms with the sheet, and reactions weren't searched for, so a lower route or minimum may exist.", "lab_check": "This kind missed four of its five marks against measurements, in r²SCAN+rVV10, one of them only for want of two rates. The barriers out of bilayer silica's cage for Ar, Kr and Xe are 1% under, 11% over and 22% over those that we infer from release temperatures on Ru (Zhong et al., Adv. Funct. Mater. 29, 1806583), so their rise from Ar to Xe is 57% too steep. Ten wells on graphene are 19% deeper in all than values scaled from graphite's, and neon's twice as deep. Three wells' heights are within 4%. Of twelve measured limits on rates through perfect sheets, ten are met, and for two we have no rate. We found no measured barrier for a known vacancy, boundary or hole, so those are unchecked.", "known_errors": "The search can miss a lower path or minimum. Eight random cases were searched again, harder and from another seed: seven gave the same within 2 meV, and one a top 16% higher. In cells 1.8 times as large, three cases on graphene and h-BN had tops and wells within 7%. The other functionals are at the main one's lattice constant, so part of their spread is strain. In graphene and h-BN, RPBE gains about 0.8 eV for each Å by which the sheet's bonds lengthen in all, which can be most of a low barrier, and rev-vdW-DF2 a third of that. On the chalcogenides that turns the relaxations' noise into up to 0.01 eV, or all of helium's well. ", "definitions": "Energies count from the free, relaxed gas and the empty sheet, unless they say otherwise. The path runs from above the sheet to below it. A height is that of the gas's centre of mass over the sheet's middle plane, as that lies about the opening. A well is a minimum in which the gas is whole, and none of its atoms lies within 1.2 times their covalent radii's sum of one of the sheet's. A minimum that fails that test counts as bonded, but for a noble gas's. The energy that is simply called the well's is that of the lowest before the path's first hump, or where the faces are alike or, as here, a flat sheet buckles by under 0.3 Å, of any deeper one after its last, whose mirror image would come first. One within the opening is any between the first and last humps, and can lie outside the sheet. The contacts are the shortest, and the tightest for the atoms' covalent radii, and needn't be whole shells. An element's widening is the mean move, away from the gas and within the sheet's plane, of its atom that is nearest to the gas and any up to 0.3 Å further. A tilt is the angle of the line from its O to the mean of its H from the upward normal.", "doubts": ["Some of these results are doubtful; see the notes after them."], "empty_sheet": {"cell": "B43N43H8", "lattice_constant_A": 2.498, "faces_are_alike": false, "widest_straight_channel_radius_to_the_nuclei_A": 2.17, "buckling_A": 0.24, "cell_moment_muB": 0, "gap_between_the_cells_levels_at_Γ_eV": {"r²SCAN+rVV10": 4.91, "HSE06+D3(BJ)": 5.62}, "about": "This is the lowest form that was found from starts near the plain cut. One whose atoms have hopped to other sites could be lower.", "largest_move_as_the_opening_relaxed_A": 0.45}, "free_gas": {"bonds_A": ["O–H 0.964", "O–H 0.964"], "moment_muB": 0}, "outcome": "In r²SCAN+rVV10 the top lies under the free gas, so it's a barrier only to a molecule that has settled in a well. The search met a minimum in which the gas has broken, 0.96 eV under the free gas in r²SCAN+rVV10, which includes any change in the sheet's own form. In it, H₂ has no bond to the sheet. The barrier to that wasn't calculated.", "energies": {"top_over_the_free_gas_eV": {"r²SCAN+rVV10": -0.279, "HSE06+D3(BJ)": -0.169, "rev-vdW-DF2": -0.239, "RPBE+D3(0)": -0.306}, "well_over_the_free_gas_eV": {"r²SCAN+rVV10": -0.37, "HSE06+D3(BJ)": -0.3, "rev-vdW-DF2": -0.34, "RPBE+D3(0)": -0.37}, "bonded_minimum_over_the_free_gas_eV": {"r²SCAN+rVV10": -0.96, "HSE06+D3(BJ)": -0.82, "rev-vdW-DF2": -0.93, "RPBE+D3(0)": -0.88}, "top_over_the_well_eV": {"r²SCAN+rVV10": 0.089, "HSE06+D3(BJ)": 0.126, "rev-vdW-DF2": 0.105, "RPBE+D3(0)": 0.062}}, "agreement": {"top_over_the_free_gas": "The 4 functionals span 0.14 eV (49% of r²SCAN+rVV10's value), and agree on the sign.", "well_over_the_free_gas": "The 4 functionals span 0.070 eV (19% of r²SCAN+rVV10's value), and agree on the sign.", "note": "At the top the sheet's bonds are 0.20 Å longer in all than when it is empty. By a fit across our cases, that alone lowers RPBE+D3(0)'s value by about 0.2 eV, as the sheet isn't at its own lattice constant, so the spread here isn't that of the fully relaxed methods."}, "the_gas's_vibrations_per_cm": {"about": "Harmonic, with the sheet held still, and negative where imaginary. Those under about 100 are within the noise.", "free": [1612, 3812, 3924], "at_the_top": [112, 140, 158, 197, 304, 1614, 3793, 3883], "along_the_path": -98}, "what_zero_point_energy_would_add_to_the_top_eV": 0.053, "well_before_the_top": {"height_A": 1.1, "from_the_axis_A": 0.14, "tilt_degrees": 70, "own_bonds_A": ["O–H 0.965", "O–H 0.968"], "closest_contacts_A": ["O to H 2.18", "O to H 2.19", "H to H 1.99", "H to H 2.01"], "bader_charge_e": 0.0, "largest_move_of_a_sheet_atom_A": 0.69, "cell_moment_muB": 0, "gap_between_the_cells_levels_at_Γ_eV": {"r²SCAN+rVV10": 4.7, "HSE06+D3(BJ)": 5.44}}, "bonded_minimum": {"about": "Like atoms of the gas and the sheet may have changed places here, so its bonds are shown only by its structure.", "cell_moment_muB": 0, "gap_between_the_cells_levels_at_Γ_eV": {"r²SCAN+rVV10": 4.98, "HSE06+D3(BJ)": 5.69}}, "top_of_the_path": {"height_A": -0.31, "from_the_axis_A": 0.24, "tilt_degrees": 46, "own_bonds_A": ["O–H 0.965", "O–H 0.967"], "closest_contacts_A": ["O to H 2.09", "O to H 2.10", "H to H 2.08", "H to H 2.10"], "bader_charge_e": 0.0, "widening_A": {"H": 0.04}, "largest_move_of_a_sheet_atom_A": 0.77, "cell_moment_muB": 0, "gap_between_the_cells_levels_at_Γ_eV": {"r²SCAN+rVV10": 4.71, "HSE06+D3(BJ)": 5.45}, "energy_of_deforming_the_sheet_alone_eV": 0.06}, "path": {"about": "In r²SCAN+rVV10 on the quicker settings, with the smearing's entropy. Here energies count from the first image, in which the gas is already near the sheet, at about -0.06 eV from the free gas. The images include the saddles that were climbed. The others are only roughly relaxed, on springs, and can lie a few per cent over those. Of two humps that mirror each other only one was climbed.", "images_height_A": [3.68, 3.15, 2.61, 2.08, 1.68, 1.3, 1.04, 0.77, 0.28, -0.31, -0.52, -0.85, -1.27, -1.67, -2.13, -2.64, -3.18, -3.71], "images_eV": [0.0, -0.05, -0.13, -0.2, -0.27, -0.32, -0.29, -0.25, -0.24, -0.24, -0.26, -0.32, -0.32, -0.27, -0.2, -0.12, -0.05, 0.0], "images_tilt_degrees": [30, 29, 29, 31, 47, 65, 44, 29, 29, 46, 68, 99, 117, 131, 141, 145, 146, 146], "saddles": [{"height_A": -0.31, "eV": -0.24}]}, "structures": {"about": "Cartesian positions in Å, from r²SCAN+rVV10, of the guest and then of 30 of the sheet's atoms about its way.", "cell": [[14.99, 8.654, 0.0], [-14.99, 8.654, 0.0], [0.0, 0.0, 14.0]], "empty": ["B 3.13 -1.81 -0.07", "N 4.38 -2.53 -0.04", "N 3.16 -0.39 -0.11", "B 4.37 0.36 -0.10", "N -3.14 1.81 0.05", "B -1.90 2.53 0.03", "N -1.88 3.96 0.00", "B -0.63 4.69 -0.02", "N 0.62 4.03 -0.05", "B 3.15 2.55 -0.13", "N 4.37 1.81 -0.11", "N 3.13 3.97 -0.09", "B -3.13 -3.97 0.08", "N -1.87 -4.70 0.07", "B -0.63 -4.00 0.05", "N 0.62 -4.69 0.02", "B 1.87 -3.96 -0.01", "N 1.91 -2.54 -0.06", "B -4.38 -1.80 0.08", "N -3.18 -2.55 0.11", "N -4.37 -0.35 0.08", "B -3.14 0.38 0.07", "H -0.63 -2.80 0.07", "H -2.31 -2.05 0.13", "H -2.08 -0.18 0.08", "H -0.88 1.89 0.03", "H 0.62 3.02 -0.07", "H 2.11 1.95 -0.18", "H 2.29 0.12 -0.13", "H 1.04 -2.04 -0.07"], "well_before_the_top": ["O 0.18 -0.10 1.10", "H -0.05 0.07 2.02", "H -0.53 0.30 0.57", "B 3.14 -1.81 0.41", "N 4.39 -2.54 0.27", "N 3.17 -0.39 0.47", "B 4.37 0.36 0.30", "N -3.15 1.82 -0.39", "B -1.91 2.54 -0.42", "N -1.88 3.96 -0.28", "B -0.62 4.69 -0.20", "N 0.62 4.02 -0.15", "B 3.15 2.54 0.14", "N 4.37 1.81 0.21", "N 3.13 3.97 0.04", "B -3.13 -3.97 -0.05", "N -1.87 -4.69 0.05", "B -0.63 -4.00 0.16", "N 0.62 -4.69 0.22", "B 1.88 -3.96 0.31", "N 1.93 -2.55 0.47", "B -4.38 -1.81 -0.20", "N -3.17 -2.55 -0.15", "N -4.37 -0.35 -0.29", "B -3.16 0.38 -0.42", "H -0.63 -2.80 0.19", "H -2.29 -2.06 -0.17", "H -2.11 -0.18 -0.56", "H -0.90 1.92 -0.56", "H 0.63 3.02 -0.18", "H 2.11 1.94 0.17", "H 2.29 0.08 0.56", "H 1.07 -2.02 0.57"], "bonded_minimum": ["O -2.06 -0.20 -1.03", "H 0.39 0.03 -1.99", "H -0.91 1.95 -0.50", "B 3.11 -1.78 0.16", "N 4.36 -2.50 0.14", "N 3.14 -0.35 0.13", "B 4.35 0.39 0.07", "N -3.16 1.85 -0.36", "B -1.92 2.57 -0.38", "N -1.90 3.99 -0.23", "B -0.65 4.73 -0.19", "N 0.60 4.06 -0.23", "B 3.13 2.58 -0.05", "N 4.35 1.84 0.02", "N 3.11 4.00 -0.08", "B -3.16 -3.94 0.22", "N -1.90 -4.66 0.27", "B -0.65 -3.97 0.30", "N 0.60 -4.66 0.25", "B 1.85 -3.93 0.22", "N 1.90 -2.51 0.20", "B -4.40 -1.76 0.01", "N -3.20 -2.51 0.22", "N -4.39 -0.33 -0.19", "B -3.19 0.41 -0.52", "H -0.65 -2.77 0.36", "H -2.34 -2.02 0.41", "H -2.21 -1.13 -1.24", "H 1.12 -0.07 -2.03", "H 0.60 3.06 -0.30", "H 2.09 1.98 -0.08", "H 2.27 0.15 0.12", "H 1.03 -2.00 0.21"], "top_of_the_path": ["O 0.25 -0.14 -0.36", "H -0.57 0.35 -0.49", "H 0.33 -0.20 0.60", "B 3.15 -1.82 -0.53", "N 4.40 -2.54 -0.35", "N 3.19 -0.39 -0.58", "B 4.37 0.36 -0.38", "N -3.16 1.82 0.53", "B -1.93 2.56 0.58", "N -1.89 3.97 0.38", "B -0.63 4.69 0.26", "N 0.62 4.02 0.21", "B 3.15 2.54 -0.18", "N 4.37 1.81 -0.27", "N 3.13 3.96 -0.04", "B -3.12 -3.97 0.06", "N -1.87 -4.69 -0.05", "B -0.62 -4.00 -0.19", "N 0.62 -4.69 -0.28", "B 1.88 -3.97 -0.39", "N 1.94 -2.56 -0.59", "B -4.38 -1.80 0.26", "N -3.17 -2.55 0.20", "N -4.38 -0.35 0.38", "B -3.18 0.39 0.58", "H -0.62 -2.80 -0.23", "H -2.29 -2.05 0.23", "H -2.14 -0.18 0.79", "H -0.92 1.94 0.79", "H 0.63 3.01 0.24", "H 2.11 1.94 -0.22", "H 2.30 0.08 -0.69", "H 1.08 -2.04 -0.70"]}, "notes_on_the_results": {"doubts": ["At the bonded minimum the guest has pulled one of the sheet's atoms from its place."]}, "run_times": ["r²SCAN+rVV10 relaxations of the perfect sheet's unit in VASP, at eight lattice constants (2 atoms): 412 s on 8 vCPUs (AMD EPYC).", "starting structures, relaxed by the learned potential PET-MAD-S 1.6, 2 runs (94 atoms): 77 to 302 s each on 4 vCPUs (AMD EPYC, Intel Xeon).", "r²SCAN+rVV10 relaxation in VASP, with any trials of other spin states, 11 runs (94 to 97 atoms): 418 to 3,980 s each on 16 vCPUs (AMD EPYC, Intel Xeon).", "r²SCAN+rVV10 relaxation in VASP, with any trials of other spin states (3 atoms): 185 s on 8 vCPUs (AMD EPYC).", "a search for resting places and paths, by the learned potential PET-MAD-S 1.6 (97 atoms): 786 s on 8 vCPUs (Intel Xeon).", "r²SCAN+rVV10 relaxation of one image across its path, in VASP, 18 runs (97 atoms): 273 to 483 s each on 16 vCPUs (AMD EPYC, Intel Xeon).", "r²SCAN+rVV10 search for a saddle in VASP, with the guest's vibrations and any trials of other spin states there (97 atoms): 2,485 s on 16 vCPUs (AMD EPYC).", "single points in VASP, with any trials of other spin states, by r²SCAN+rVV10, rev-vdW-DF2, RPBE+D3(0), 4 runs (94 to 97 atoms): 800 to 976 s each on 16 vCPUs (AMD EPYC, Intel Xeon).", "single points in VASP, with any trials of other spin states, by r²SCAN+rVV10, HSE06+D3(BJ), 4 runs (94 to 97 atoms): 475 to 1,340 s each on 32 vCPUs (AMD EPYC, Intel Xeon).", "single points in VASP, with any trials of other spin states, by r²SCAN+rVV10 (94 atoms): 445 s on 16 vCPUs (AMD EPYC).", "the guest's vibrations by finite differences, in r²SCAN+rVV10, in VASP (3 atoms): 719 s on 8 vCPUs (AMD EPYC).", "single points in VASP, with any trials of other spin states, by r²SCAN+rVV10, rev-vdW-DF2, RPBE+D3(0) (3 atoms): 324 s on 8 vCPUs (Intel Xeon).", "single points in VASP, with any trials of other spin states, by r²SCAN+rVV10, HSE06+D3(BJ) (3 atoms): 214 s on 8 vCPUs (Intel Xeon).", "single points in VASP, with any trials of other spin states, by r²SCAN+rVV10 (3 atoms): 125 s on 8 vCPUs (AMD EPYC)."]}